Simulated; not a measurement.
{"formula": "SnF2", "space_group": "P4_2/mnm", "property": "relaxed structure and formation energy", "method": {"name": "r²SCAN", "program": "our DFT code", "known_error": "On oxides and halides in our tests, it missed measured formation enthalpies by 0.07 eV per atom and volumes by 1% on average. Its competing phases and elements may have used any of our builds. Put on one zero, their energies agreed within 0.13 meV per atom in nine of ten, but about one magnetic run in fifty ended in another state."}, "notes": ["A learned potential took the relaxation's first steps, and DFT finished it. No distortion of lower symmetry was looked for, except any that an order of spins or orbitals brings, so the crystal may be unstable against one.", "The values with spin–orbit coupling rest on a further run, with no atom moved. All the others leave it out. In our tests on six compounds, our DFT code and VASP differed by 0.01 eV per atom on average in the coupling's effect on the formation energy.", "The hull is built from a list of measured and predicted phases of these elements, in the same method. Most of those were relaxed by a learned potential and then loosely by DFT, which in a few left the potential's cell as it was.", "The formation energy is relative to grey Sn and F₂ molecules.", "The gap of a halide in r²SCAN is typically 25 to 35% too narrow, by our tests."], "structure": {"cell": {"a": 5.425, "c": 3.875}, "sites": [["Sn", "2a", 0, 0, 0], ["F", "4f", 0.3087, 0.3087, 0]], "relaxed_in": "r²SCAN", "before_relaxation": {"source": "a calculated one from the Open Quantum Materials Database", "space_group": "P4_2/mnm", "cell": {"a": 5.392, "c": 3.765}, "sites": [["Sn", "2a", 0, 0, 0], ["F", "4f", 0.3045, 0.3045, 0]]}}, "values": {"formation_energy_eV_per_atom": -2.212, "energy_above_hull_meV_per_atom": 195, "cohesive_energy_eV_per_atom": 3.88, "band_gap_eV": 2.76, "gap_is_direct": false, "least_direct_gap_eV": 3.0, "density_g_per_cm3": 4.56, "volume_Å3_per_atom": 19.01, "magnetic_order": "none", "formation_energy_with_spin_orbit_eV_per_atom": -2.199, "band_gap_with_spin_orbit_eV": 2.71, "least_direct_gap_with_spin_orbit_eV": 2.84, "dimensions_of_bonding": 3, "is_polar": false, "nearest_neighbours_Å": {"Sn–F": 2.37}, "neighbours": {"Sn": "6 F (2 at 2.37 and 4 at 2.43 Å) [SnF₆ octahedron, angles 74 to 106°]", "F": "3 Sn (1 at 2.37 and 2 at 2.43 Å)"}, "shortest_distances_of_other_pairs_Å": {"Sn–Sn": 3.87}, "lowest_mixture_of_other_formulas": [{"formula": "Sn7F16", "space_group": "C2/c", "share_of_atoms": 0.958, "formation_energy_eV_per_atom": -2.487, "structure_is_by_analogy": true}, {"formula": "Sn", "share_of_atoms": 0.042}], "energy_above_that_mixture_meV_per_atom": 172}, "measured": ["Measured on SnF2 (C2/c): cohesive energy 3.81 eV per atom (heats of formation).", "Measured on SnF2 (monoclinic, C2/c): density 4.87 g/cm³ (293 K).", "Measured on SnF2 (monoclinic, C2/c): density 4.875 g/cm³ (single crystal, 293 K, X-ray).", "Measured on SnF2 (C2/c): formation enthalpy -648.5 kJ/mol (298.15 K).", "Measured on SnF2 (C2/c): formation enthalpy -672.1 kJ/mol, or -2.322 eV per atom (at 298 K, by solution calorimetry).", "Measured on SnF2 (monoclinic, C2/c): formation enthalpy -2.24 eV/atom.", "Measured on SnF2 (P212121): volume 18.11 Å³/atom (diffraction)."], "notes_on_the_results": {"notes": ["Through its 6 F, Sn shares edges with 2 Sn, and corners with 8 Sn (Sn–F–Sn 127°).", "The crystal lies 195 meV per atom above another structure of this formula, one from our own calculations in space group Pbcn. That structure has a formation energy of −2.406 eV per atom and 17.5 Å³ per atom, and is listed with 12 atoms in its primitive cell. On its own mesh of k-points, that structure's gap is 3.4 eV in r²SCAN.", "Another structure of this formula, a measured one (COD 1523455) in space group C2/c, lies 190 meV per atom below the crystal.", "No moments survive from a start with parallel spins.", "The band gap is indirect, from a point near k = (0, 0, 0.26) to M. The least direct gap lies at Γ. Here k is in the reciprocal axes of the conventional cell."]}, "run_times": {"relaxation_and_ground_state": ["The learned potential PET-MAD, first guess at the structure, which DFT may not use (6 atoms): 16 s on 4 vCPUs (AMD EPYC).", "Our DFT code, r²SCAN single point, 2 runs (6 atoms): 7 s (72 k-points, spin-polarised) and 9 s (48 k-points) on 4 vCPUs (Intel Xeon).", "Our DFT code, r²SCAN relaxation, 2 runs (6 atoms): 9 s (72 k-points, 5 steps) and 21 s (320 k-points, 3 steps) on 4 vCPUs (Intel Xeon).", "Our DFT code, r²SCAN single point with band energies, 3 runs (6 atoms, 72 k-points): from 6 s (bands at 19 k-points) to 8 s (bands at 59 k-points) on 4 vCPUs (Intel Xeon), summing to 21 s.", "Our DFT code, r²SCAN+SOC single point with band energies (6 atoms, 48 k-points, bands at 12 k-points): 10 s on 4 vCPUs (Intel Xeon).", "Together these used 6.2 vCPU-minutes."]}}